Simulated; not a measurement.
{"formula": "Cr2C", "space_group": "Pnnm", "property": "Bader charges", "method": {"name": "r²SCAN, with Bader's analysis of the density", "program": "our DFT code", "known_error": "In our tests on over 100 crystals, our DFT code's and VASP's mean charges of an element differed by 0.01 e in the median, and by about 0.3 e at most, in perchlorates, where our DFT code's match a calculation with all the electrons."}, "notes": ["A Bader charge is not an oxidation state: in a salt it's usually smaller, and in an alloy it also counts how the atoms share the space.", "Our own script averages the atoms' charges, and gives any maximum of the density on a bond between two like atoms of a non-metal or metalloid to those atoms.", "Electrons between the atoms, as in an electride, count as an atom's unless the density has a maximum there.", "The remaining notes are on the crystal's structure and ground state.", "r²SCAN puts the magnetic metals Cr, Fe and Co too low in energy beside many of their compounds, so one that has been made can seem unstable, most of all where that element is among its competing phases.", "r²SCAN can give a metal moments that are too large, or that the real one lacks, and can choose the wrong order."], "structure": {"cell": {"a": 4.53, "b": 4.77, "c": 2.941}, "sites": [["Cr", "4g", 0.2453, 0.3545, 0], ["C", "2a", 0, 0, 0]], "relaxed_in": "r²SCAN", "starting_structure": "a calculated one from the Alexandria database"}, "values": {"mean_charges_e": {"Cr": 0.87, "C": -1.75}, "mean_basin_volumes_Å3": {"Cr": 10.6, "C": 10.7}}, "ground_state": {"method": "r²SCAN", "program": "our DFT code", "energy_above_hull_meV_per_atom": 13, "magnetic_order": "antiferromagnetic"}, "notes_on_the_results": {"notes": ["The remaining notes are on the crystal's structure and ground state.", "Another structure of this formula, one built by analogy with a form of V₂C, in space group Pbcn, lies 8 meV per atom below the crystal."]}, "run_times": {"this_property": ["Our DFT code, r²SCAN single point with Bader charges (6 atoms, 1,344 k-points, spin-polarised): 1.9 min on 4 vCPUs (AMD EPYC)."]}}